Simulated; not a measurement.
{"formula": "NiSn3(PO4)4", "space_group": "Pm", "property": "magnetic ground state among collinear orders", "method": {"name": "r²SCAN+U (U = 2.4 eV on Ni)", "program": "dft", "known_error": "On oxides and halides with a U in our tests, it told rightly whether a magnet has a net moment or is an antiferromagnet in 158 of 184, missed measured ordered moments by 0.3 μB on average, and gave an order to 10 of 11 that really have none. Its competing phases and elements may have used any of our builds. Put on one zero, their energies agreed within 0.13 meV per atom in nine of ten, but about one magnetic run in fifty ended in another state."}, "notes": ["The moments are spins alone, and a site's is that within a sphere whose radius is about 0.4 of its atom's shortest bond.", "The values with spin–orbit coupling rest on a further run, with no atom moved and the spins started along c. All the others leave it out.", "In our tests on oxides of divalent Mn or Ni, the gap in r²SCAN with a U was mostly too narrow, by up to 1.8 eV."], "caution": "Some of these results are doubtful; see the notes after them.", "values": {"magnetic_order": "antiferromagnetic", "kind_of_order_is_decided_in_this_method": true, "net_moment_μB_per_formula_unit": 0.0, "site_moments_μB": {"Ni": [1.74, -1.74]}, "with_spin_orbit": {"sizes_of_spin_moments_μB": {"Ni": 1.74}}, "without_it_on_the_same_k_points": {"sizes_of_spin_moments_μB": {"Ni": 1.74}}, "list_of_orders": [{"order": "the ground state's order (spins opposed in none of the Ni–Ni pairs at 4.98 Å, all at 6.02 Å and none at 10.05 Å)", "energy_meV_per_magnetic_atom": -2.9}, {"order": "spins opposed in none of the Ni–Ni pairs at 4.98 Å, all at 6.02 Å and all at 10.05 Å", "energy_meV_per_magnetic_atom": -2.9}, {"order": "spins opposed in all of the Ni–Ni pairs at 4.98 Å, all at 6.02 Å and all at 10.05 Å", "energy_meV_per_magnetic_atom": -2.7}, {"order": "spins opposed in all of the Ni–Ni pairs at 4.98 Å, all at 6.02 Å and none at 10.05 Å", "energy_meV_per_magnetic_atom": -2.7}, {"order": "parallel spins", "energy_meV_per_magnetic_atom": 0}]}, "structure": {"cell": {"a": 4.98, "b": 6.018, "c": 10.054, "beta": 90.4}, "sites": [["Ni", "1a", 0.0382, 0, -0.0023], ["Sn", "1a", 0.3761, 0, 0.5099], ["Sn", "1b", 0.5359, 0.5, 0.9456], ["Sn", "1b", 0.8743, 0.5, 0.4421], ["P", "1a", 0.5703, 0, 0.8184], ["P", "1a", 0.7839, 0, 0.314], ["P", "1b", 0.1046, 0.5, 0.1227], ["P", "1b", 0.3569, 0.5, 0.6535], ["O", "1a", 0.0597, 0, 0.3842], ["O", "1a", 0.2719, 0, 0.8379], ["O", "1a", 0.6378, 0, 0.6681], ["O", "1a", 0.8114, 0, 0.1665], ["O", "1b", 0.1645, 0.5, 0.268], ["O", "1b", 0.2603, 0.5, 0.7985], ["O", "1b", 0.6568, 0.5, 0.6505], ["O", "1b", 0.7986, 0.5, 0.0972], ["O", "2c", 0.2442, 0.3001, 0.0495], ["O", "2c", 0.2277, 0.2958, 0.5803], ["O", "2c", 0.6082, 0.1933, 0.3749], ["O", "2c", 0.717, 0.2008, 0.8887]], "relaxed_in": "r²SCAN+U (U = 2.4 eV on Ni)", "starting_structure": "a calculated one from the Materials Project"}, "ground_state": {"method": "r²SCAN+U", "program": "dft", "energy_above_hull_meV_per_atom": 113}, "notes_on_the_results": {"notes": ["By their coarse meshes of k-points, the list's energies can be several meV off.", "Spins are parallel out to 4.98 Å, and opposed in all of the Ni–Ni pairs at 6.02 Å and in all at 7.81 Å. The spins form alternating (010) layers, 6.0 Å apart.", "This is the lowest state found from nine collinear starts. The list's distances and energies, per Ni, are from rougher runs with fewer k-points, on the structure relaxed from parallel spins. With the full k-points, and relaxed only where that promised a gain, this state lies 2.9 meV per Ni below parallel spins. Relaxing this order promised next to no gain, so its structure is the one to which the parallel start relaxed. The list leaves out further states, from 0.0 up."]}}